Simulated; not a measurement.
{"reaction": "HfCl(NMe2)3 → HfCl(NMe2)2 + NMe2", "what": "Loss of NMe2 from chlorotris(dimethylamido)hafnium as a radical, in the gas", "ligands": {"NMe2": "dimethylamido"}, "about": "Each species is calculated as one uncharged molecule in vacuum, in its lowest form found, whatever its form in a real solid, liquid or vapour. Molecules are chosen to fill series, and some have never been made.", "series": ["Loss of NMe2 from MCl(NMe2)3 as a radical, in the gas", "Loss of X from HfClX3 as a radical, in the gas", "Loss of NMe2 from Hf(NMe2)3Z as a radical, in the gas", "Loss of NMe2 from Hf(NMe2)ₙCl₄₋ₙ as a radical, in the gas"], "method": {"program": "The DFT code, in Gaussian basis sets, with all electrons and scalar relativity (X2C).", "structures": "Shapes, conformers and spins were searched with the learned potential OrbMol-v2. The lowest few of each spin were then relaxed in PBE0-D3(BJ), which also gave the harmonic vibrations. That used x2c-TZVPPall on C and H, and the energies' basis on other atoms.", "energies": "Single points on those structures, each with a search for lower electronic states, in x2c-TZVPPall (quadruple zeta from K on) with added diffuse functions, and with no counterpoise correction. Open shells are unrestricted, and so is a singlet where that lowers it. Each species has the spin that is lowest in ωB97M-V, which is the main method. ωB97M(2) is a double hybrid. Its second-order term can fail badly for a partly filled d shell, above all in the first row.", "CCSD(T)": "On restricted Hartree–Fock orbitals, in x2c-TZVPPall, plus MP2's change on going to x2c-QZVPPall with added diffuse functions. Hf to Hg instead have cc-pwCVTZ-PP and cc-pwCVQZ-PP, with core potentials. The valence is correlated, with any shells just under it, and the rest is frozen. It isn't extrapolated to a complete basis.", "thermal_terms": "An ideal gas at 1 bar, of rigid rotors with PBE0-D3(BJ)'s unscaled harmonic vibrations. The entropy of modes under about 100 cm⁻¹ is damped by Grimme's formula. Only one conformer counts, so entropies and free energies of floppy molecules are rough. All the methods share these terms, and the spin–orbit shift.", "charges_and_bond_orders": "Intrinsic charges and spin populations come from the DFT code's own form of intrinsic atomic orbitals, and bond orders are Wiberg–Mayer indices in similar orbitals.", "spin_orbit_coupling": "Its shift is that of self-consistent two-component PBE0, in a triple-zeta basis with spin–orbit core potentials on heavy atoms. A light degenerate radical has its first-order lowering instead, and a free F, Cl or Br atom has its hydride's shift plus that lowering (an atom's from the DFT code's built-in PBE atom)."}, "check_against_measurements": "This reaction counts as unchecked, as the check had too few cases like it. On 30 measured transition metals' bond enthalpies (nearly all to F, Cl or methyl, and none of them to Zr or Hf), ωB97M-V is off by a mean of 18 kJ/mol (4.8%), and passes the marks that were set beforehand.", "check_of_the_search": "Of 139 random reactions that were searched again, with 2.5 times the effort and other random starts, 0 of 263 species and 2 of 32 saddles came out over 4 kJ/mol lower. The largest fall in a barrier was 41 kJ/mol (13%). The reaction enthalpies moved by a mean of 0.1 kJ/mol (0.04%). That leaves out 1 whose repeat hadn't ended.", "products_less_reactants": {"enthalpy_at_298_K_kJ_per_mol": {"ωB97M-V": 402.8, "PBE0-D3(BJ)": 384.7, "r²SCAN-D4": 376.0, "ωB97M(2)": 409.8, "CCSD(T)": 408.5}, "agreement": "The 5 values agree on its sign. They span 34 kJ/mol, or 8% of ωB97M-V's.", "its_parts_kJ_per_mol": {"ωB97M-V electronic energy": 412.4, "spin–orbit shift": 0.2, "PBE0-D3(BJ) zero-point energy": -11.5, "heating to 298 K": 1.7}, "PBE0-D3(BJ)_entropy_at_298_K_J_per_mol_K": 199, "ωB97M-V_Gibbs_energy_at_1_bar_kJ_per_mol": {"298 K": 343, "500 K": 302, "700 K": 262}, "D3(BJ)_dispersion's_part_of_PBE0's_value_kJ_per_mol": 19.8}, "the_broken_bond_in_PBE0-D3(BJ)": {"ligand": "NMe2", "distances_Å": {"Hf–N": 2.01}, "bond_order": 1.02, "relaxed_force_constant_N_per_m": 327, "ligand's_intrinsic_charge_e": -0.28, "ligand's_Bader_charge_e": -0.57, "electronic_energy_to_part_the_unrelaxed_fragments_kJ_per_mol": 419, "their_relaxation_afterwards_kJ_per_mol": {"the rest": -24, "the ligand": -2}}, "ceilings_on_the_rate": {"method": "A rough ceiling, as no path was searched: the equilibrium constant, times the rate at which the two products would rejoin if every collision of hard spheres 5 Å across did so, and at most kT/h. A barrier to rejoining, a change of spin or the need to line up makes the real rate lower, perhaps by powers of ten. It's the forward rate alone, in the high-pressure limit, so a small molecule at a reactor's pressure can be far slower, and a surface far faster. The rates aren't checked against measurements, and an error of 10 kJ/mol changes one 8-fold at 300 °C. The methods share their entropies, whose error can be tenfold too, and isn't in the spread.", "200 °C": {"log10_of_the_rate_per_s": {"ωB97M-V": -24.2, "PBE0-D3(BJ)": -22.2, "r²SCAN-D4": -21.2, "ωB97M(2)": -24.9, "CCSD(T)": -24.8}, "spread_across_methods_in_powers_of_ten": 3.7, "in_ωB97M-V": {"set_by": "the products' parting", "ΔH_kJ_per_mol": 401, "log10_of_the_prefactor_of_exp(−ΔH/RT)_per_s": 20.1}}, "300 °C": {"log10_of_the_rate_per_s": {"ωB97M-V": -16.4, "PBE0-D3(BJ)": -14.8, "r²SCAN-D4": -14.0, "ωB97M(2)": -17.1, "CCSD(T)": -17.0}, "spread_across_methods_in_powers_of_ten": 3.1, "in_ωB97M-V": {"set_by": "the products' parting", "ΔH_kJ_per_mol": 400, "log10_of_the_prefactor_of_exp(−ΔH/RT)_per_s": 20.0}}, "400 °C": {"log10_of_the_rate_per_s": {"ωB97M-V": -11.0, "PBE0-D3(BJ)": -9.6, "r²SCAN-D4": -8.9, "ωB97M(2)": -11.5, "CCSD(T)": -11.4}, "spread_across_methods_in_powers_of_ten": 2.6, "in_ωB97M-V": {"set_by": "the products' parting", "ΔH_kJ_per_mol": 399, "log10_of_the_prefactor_of_exp(−ΔH/RT)_per_s": 19.9}}}, "species": [{"species": "HfCl(NMe2)3", "name": "chlorotris(dimethylamido)hafnium", "formula": "C6H18ClHfN3", "spin": "singlet", "starts_relaxed": {"by the learned potential": 32, "by DFT, until clearly higher": 1}, "in_PBE0-D3(BJ)": {"bonds_to_the_centre": [{"ligand": "Cl", "count": 1, "distances_Å": {"Hf–Cl": 2.39}, "bond_order": 0.83, "relaxed_force_constant_N_per_m": 194, "ligand's_intrinsic_charge_e": -0.47}, {"ligand": "NMe2", "count": 3, "distances_Å": {"Hf–N": 2.01}, "bond_order": 1.02, "relaxed_force_constant_N_per_m": 327, "ligand's_intrinsic_charge_e": -0.28}], "angles_degrees": {"Cl–Hf–N": [111], "N–Hf–N": [108]}, "centre's_charge_e": {"intrinsic": 1.31, "Bader": 2.42}, "dipole_moment_D": 2.96, "highest_filled_level_eV": -6.4, "orbital_gap_eV": 6.04, "zero_point_energy_kJ_per_mol": 644.0, "entropy_at_298_K_J_per_mol_K": 561, "strongest_harmonic_infrared_bands_[cm⁻¹,km/mol]": [[984, 345], [1298, 156], [2977, 573], [3017, 213], [3052, 142]], "atoms_Å": "Hf 0.000 0.000 0.000; Cl -1.345 1.062 -1.666; C -1.970 -2.082 0.596; N -0.567 -1.905 0.296; C 0.148 -3.152 0.215; H -2.479 -2.686 -0.167; H -2.489 -1.116 0.636; H -2.120 -2.572 1.568; H 0.102 -3.704 1.164; H -0.267 -3.808 -0.562; H 1.199 -2.974 -0.016; C 0.151 2.368 1.715; N -0.134 0.952 1.765; C -0.507 0.503 3.080; H -0.717 2.971 2.016; H 0.992 2.638 2.369; H 0.418 2.681 0.698; H -0.716 -0.568 3.073; H -1.402 1.024 3.448; H 0.296 0.684 3.809; C 3.124 0.481 0.111; N 1.938 -0.021 -0.531; C 2.205 -0.605 -1.826; H 3.859 -0.319 0.278; H 3.617 1.253 -0.495; H 2.878 0.916 1.081; H 2.651 0.120 -2.519; H 2.886 -1.464 -1.752; H 1.280 -0.966 -2.295"}}, {"species": "HfCl(NMe2)2", "name": "chlorobis(dimethylamido)hafnium", "formula": "C4H12ClHfN2", "spin": "doublet", "⟨S²⟩_in_ωB97M-V": 0.752, "starts_relaxed": {"by the learned potential": 32, "by DFT, until clearly higher": 1}, "in_PBE0-D3(BJ)": {"bonds_to_the_centre": [{"ligand": "Cl", "count": 1, "distances_Å": {"Hf–Cl": 2.363}, "bond_order": 0.94, "relaxed_force_constant_N_per_m": 203, "ligand's_intrinsic_charge_e": -0.42}, {"ligand": "NMe2", "count": 2, "distances_Å": {"Hf–N": 2.001}, "bond_order": 1.07, "relaxed_force_constant_N_per_m": 335, "ligand's_intrinsic_charge_e": -0.28}], "angles_degrees": {"Cl–Hf–N": [120], "N–Hf–N": [119]}, "centre's_charge_e": {"intrinsic": 0.97, "Bader": 1.87}, "centre's_intrinsic_spin_population": 1.06, "dipole_moment_D": 3.09, "highest_filled_level_eV": -4.56, "orbital_gap_eV": 3.23, "zero_point_energy_kJ_per_mol": 429.8, "entropy_at_298_K_J_per_mol_K": 481, "strongest_harmonic_infrared_bands_[cm⁻¹,km/mol]": [[983, 203], [1208, 66], [1298, 93], [2987, 352], [3031, 115]], "atoms_Å": "Hf 0.000 0.000 0.000; Cl -2.079 -0.668 0.904; C 2.044 2.362 0.112; N 0.870 1.695 0.613; C 0.266 2.409 1.719; H 1.810 3.381 -0.224; H 2.825 2.437 0.880; H 2.467 1.829 -0.742; H -0.625 1.888 2.085; H 0.960 2.503 2.564; H -0.044 3.420 1.422; C 0.190 -2.268 -1.908; N 0.909 -1.127 -1.382; C 2.220 -0.995 -1.963; H -0.801 -2.355 -1.450; H 0.043 -2.185 -2.993; H 0.726 -3.205 -1.711; H 2.167 -0.837 -3.049; H 2.761 -0.150 -1.530; H 2.826 -1.894 -1.788"}}, {"species": "NMe2", "name": "dimethylaminyl radical", "formula": "C2H6N", "smiles": "C[N]C", "spin": "doublet", "⟨S²⟩_in_ωB97M-V": 0.754}], "run_times": ["search over shapes, conformers and spins, with the learned potential OrbMol-v2, 3 runs (9 to 29 atoms): 11 to 324 s each on 4 vCPUs (AMD EPYC).", "PBE0-D3(BJ) relaxations and vibrations, in the DFT code (29 atoms): 396 s on 16 vCPUs (AMD EPYC).", "single points in four functionals, with PBE0's charges and bond orders, in the DFT code (29 atoms): 201 s on 16 vCPUs (AMD EPYC).", "PBE0-D3(BJ) relaxations and vibrations, in the DFT code (20 atoms): 796 s on 8 vCPUs (AMD EPYC).", "single points in four functionals, with PBE0's charges and bond orders, in the DFT code (20 atoms): 391 s on 8 vCPUs (AMD EPYC).", "PBE0-D3(BJ) relaxations and vibrations, in the DFT code (9 atoms): 16 s on 4 vCPUs (AMD EPYC).", "single points in four functionals, with PBE0's charges and bond orders, in the DFT code (9 atoms): 31 s on 4 vCPUs (AMD EPYC).", "PBE0 single points without and with spin–orbit coupling, in the DFT code, 2 runs (20 to 29 atoms): 52 to 129 s each on 8 vCPUs (AMD EPYC).", "CCSD(T) in a triple-zeta basis, and MP2 in a quadruple-zeta one, in the DFT code, 2 runs (20 to 29 atoms): 68 to 77 s each on one H100.", "PBE0 single points without and with spin–orbit coupling, in the DFT code (9 atoms): 23 s on 4 vCPUs (AMD EPYC).", "CCSD(T) in a triple-zeta basis, and MP2 in a quadruple-zeta one, in the DFT code (9 atoms): 28 s on 8 vCPUs (AMD EPYC).", "PBE0-D3(BJ) single points of the two unrelaxed fragments, in the DFT code (20 atoms): 38 s on 8 vCPUs (AMD EPYC)."]}